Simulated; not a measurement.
{"formula": "In7AlAs8", "space_group": "F-43m", "property": "Seebeck coefficient against doping and temperature", "of": {"carriers": "electrons"}, "method": {"name": "Boltzmann equation at a constant relaxation time, on r²SCAN's bands with spin–orbit coupling and without rVV10", "program": "The DFT code and BoltzTraP2 26.3.1", "known_error": "In our tests on 18 doped crystals with gaps under 1 eV in r²SCAN, it missed 76 measured coefficients by 24 μV/K in the median, and nine in ten by under 100."}, "notes": ["BoltzTraP2 interpolated the bands from 55 k-points that symmetry leaves distinct, and misses further points near the edges by about 3 meV.", "The undoped values hang on the gap, and the coefficient above all on the assumption that electrons and holes have the same relaxation time. At 300 K they hold only for a perfect crystal, since a real one's defects can outnumber so few carriers.", "Each mass is that of one parabolic band with as many electrons and the same conductivity or Seebeck coefficient. Those are of the electrons alone, and count the undoped crystal's own among them.", "While one sign of carrier conducts, the coefficient depends on how the relaxation time changes with energy, and not on its length. The second set of values has scattering in proportion to the density of states, which in doped crystals missed measurements by more, nearly always falling short, and sometimes had the wrong sign.", "Doping only moves the Fermi level in the static crystal's bands, which is crude at 10²¹ per cm³. Phonon drag and polarons are left out, and whether the crystal can be so doped or so heated isn't calculated."], "caution": "Some of these results are doubtful; see the notes after them.", "values": {"net_doping_per_cm3": [1e+18, 1e+19, 1e+20, 1e+21], "seebeck_coefficient_microvolt_per_K": {"300 K": [-100, -35, null, null], "600 K": [-174, -71, null, null], "900 K": [-159, -105, null, null]}, "seebeck_coefficient_with_scattering_by_density_of_states_microvolt_per_K": {"300 K": [-45, -2, null, null], "600 K": [-101, -9, null, null], "900 K": [-112, -24, null, null]}, "conductivity_over_relaxation_time_1e18_per_ohm_m_s": {"300 K": [0.61, 3.5, null, null], "600 K": [0.55, 3.4, null, null], "900 K": [0.8, 3.2, null, null]}, "undoped_seebeck_coefficient_microvolt_per_K": {"300 K": -445, "600 K": -214, "900 K": -143}, "undoped_seebeck_coefficient_with_scattering_by_density_of_states_microvolt_per_K": {"300 K": -480, "600 K": -214, "900 K": -136}, "undoped_conductivity_over_relaxation_time_1e18_per_ohm_m_s": {"300 K": 0.0024, "600 K": 0.14, "900 K": 0.61}, "undoped_carriers_of_each_sign_per_cm3": {"300 K": 2900000000000000.0, "600 K": 2.1e+17, "900 K": 1.2e+18}, "fermi_level_above_the_conduction_band_bottom_eV": {"300 K": [0.09, 0.32, null, null], "600 K": [0.06, 0.3, null, null], "900 K": [0.06, 0.28, null, null]}, "conductivity_mass_in_electron_masses": {"300 K": [0.046, 0.08, null, null], "600 K": [0.053, 0.083, null, null], "900 K": [0.066, 0.089, null, null]}, "seebeck_mass_in_electron_masses": {"300 K": [0.036, 0.055, null, null], "600 K": [0.04, 0.056, null, null], "900 K": [0.047, 0.06, null, null]}, "highest_power_factor_over_relaxation_time_1e10_W_per_m_K2_s": {"300 K": 0.63, "600 K": 1.8, "900 K": 3.5}, "doping_at_that_power_factor_per_cm3": {"300 K": 6e+17, "600 K": 3e+18, "900 K": 1e+19}, "seebeck_coefficient_at_that_power_factor_microvolt_per_K": {"300 K": -126, "600 K": -119, "900 K": -98}, "with_a_coefficient_of_at_least_100_microvolt_per_K": {"highest_power_factor_over_relaxation_time_1e10_W_per_m_K2_s": {"900 K": 3.5}, "doping_at_that_power_factor_per_cm3": {"900 K": 1e+19}, "seebeck_coefficient_at_that_power_factor_microvolt_per_K": {"900 K": -100}}, "gap_of_these_bands_eV": 0.33}, "structure": {"cell": {"a": 12.055}, "sites": [["In", "4a", 0, 0, 0], ["In", "24g", 0.0007, 0.25, 0.25], ["Al", "4b", 0.5, 0.5, 0.5], ["As", "16e", 0.3804, 0.3804, 0.3804], ["As", "16e", 0.875, 0.875, 0.875]], "relaxed_in": "r²SCAN+rVV10", "starting_structure": "an ordered model of a disordered alloy, made by putting other elements into a structure from the Materials Project or the Crystallography Open Database and relaxing it with the learned potential PET-OMat"}, "ground_state": {"method": "r²SCAN+rVV10", "program": "dft", "energy_above_hull_meV_per_atom": 8, "magnetic_order": "none"}, "notes_on_the_results": {"notes": ["The undoped crystal's own electrons and holes change the coefficient by 10 μV/K or more up to 10¹⁸ per cm³ at 900 K, and the second set's often at heavier doping and lower temperature too. Those values hang on the gap, and on giving electrons and holes the same relaxation time. r²SCAN usually makes a gap too narrow. HSE06 gives these bands a gap of 0.63 eV.", "The bands have a gap of 0.33 eV, against a gap of 0.43 eV without spin–orbit coupling.", "Within 0.3 eV of their bottom, the conduction bands have minima at Γ (one valley).", "A null Seebeck coefficient at one doping is where the Fermi level would lie over 0.5 eV beyond the gap, which wasn't calculated.", "The highest power factor is sought among the dopings of 10¹⁷ to 10²¹ per cm³ that give the coefficient the carriers' own sign, and leave the Fermi level within 0.5 eV of the gap. At 900 K its coefficient is under 100 μV/K in size, so the carriers' own conduction of heat would leave a poor thermoelectric.", "The remaining notes are on the crystal's structure and ground state.", "In r²SCAN+rVV10, a gap as narrow as this crystal's is often half the real one, or less."]}, "run_times": {"this_property": ["r²SCAN single point, 2 runs (16 atoms): 6 s (3×3×3 k-mesh) and 12 s (5×5×5 k-mesh) on 4 vCPUs (AMD EPYC).", "r²SCAN single point with band energies (16 atoms, 4×4×4 k-mesh, bands at 32 k-points): 15 s on 16 vCPUs (AMD EPYC).", "r²SCAN single point with band energies (16 atoms, 4×4×4 k-mesh, bands at 2 k-points): 10 s on 4 vCPUs (AMD EPYC).", "r²SCAN+SOC single point with band energies, 4 runs (16 atoms, 4×4×4 k-mesh): from 21 s (bands at 7 k-points) to 48 s (bands at 32 k-points) on 16 vCPUs (AMD EPYC), summing to 2.0 min.", "BoltzTraP2, band interpolation and Boltzmann transport (16 atoms, 26 bands, 55 irreducible k-points): 8 s on 4 vCPUs (AMD EPYC).", "BoltzTraP2, band interpolation and search for valleys (16 atoms, 26 bands, 55 irreducible k-points): 5 s on 4 vCPUs (AMD EPYC).", "Together these used 40 vCPU-minutes."]}}